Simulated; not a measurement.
{"formula": "Hf2PdSb", "space_group": "P2_1/m", "property": "relaxed structure and formation energy", "method": {"name": "r²SCAN", "program": "dft", "known_error": "On compounds other than oxides and halides in our tests, it missed measured formation enthalpies by 0.06 eV per atom and volumes by 1.6% on average. Its competing phases and elements may have used any of our builds. Put on one zero, their energies agreed within 0.13 meV per atom in nine of ten, but about one magnetic run in fifty ended in another state."}, "notes": ["The values with spin–orbit coupling rest on a further run, with no atom moved. All the others leave it out.", "The hull is built from a list of measured and predicted phases of these elements, in the same method. Most of those were relaxed by a learned potential and then loosely by DFT, which in a few left the potential's cell as it was.", "In our tests the cohesive energies of 22 transition metals missed by 0.4 eV per atom on average, and a compound carries its elements' errors in proportion.", "The states at the Fermi level are averaged over about 0.1 eV.", "A label such as Hf1 counts that element's sites, in the structure's order.", "The formation energy is relative to hcp Hf, fcc Pd (ferromagnetic in r²SCAN, unlike the real metal; the moments lower that metal by about 10 meV per Pd atom) and rhombohedral Sb.", "Our list of phases has no other structure of this formula, so none was compared."], "values": {"formation_energy_eV_per_atom": -0.592, "energy_above_hull_meV_per_atom": 80, "cohesive_energy_eV_per_atom": 5.43, "band_gap_eV": 0.0, "states_at_fermi_level_per_eV_per_atom": 0.55, "unenhanced_sommerfeld_coefficient_mJ_per_K2_per_mol_of_atoms": 1.3, "density_g_per_cm3": 11.75, "volume_Å3_per_atom": 20.68, "magnetic_order": "none", "formation_energy_with_spin_orbit_eV_per_atom": -0.592, "band_gap_with_spin_orbit_eV": 0.0, "states_at_fermi_level_with_spin_orbit_per_eV_per_atom": 0.55, "dimensions_of_bonding": 3, "is_polar": false, "nearest_neighbours_Å": {"Hf–Pd": 2.7, "Pd–Sb": 2.72}, "neighbours": {"Hf1": "3 Pd (2 at 2.85 and 1 at 3.19 Å), 4 Sb (1 at 2.86, 2 at 2.93 and 1 at 3.02 Å) and 4 Hf (2 at 3.40 and 2 at 3.57 Å)", "Hf2": "4 Pd (1 at 2.70, 2 at 2.76 and 1 at 3.23 Å), 3 Sb (2 at 2.97 and 1 at 3.17 Å) and 7 Hf at 3.39 to 3.83 Å", "Pd": "7 Hf at 2.70 to 3.23 Å and 2 Sb at 2.72 Å", "Sb": "2 Pd at 2.72 Å and 7 Hf at 2.86 to 3.17 Å"}, "shortest_distances_of_other_pairs_Å": {"Pd–Pd": 3.94, "Sb–Sb": 3.94}, "lowest_mixture_of_other_formulas": [{"formula": "Hf10PdSb5", "space_group": "I422", "share_of_atoms": 0.571, "formation_energy_eV_per_atom": -0.579, "structure_is_by_analogy": true}, {"formula": "HfPd3", "space_group": "P6_3/mmc", "share_of_atoms": 0.286, "formation_energy_eV_per_atom": -0.881, "structure_is_from": "the Materials Project"}, {"formula": "HfSb", "space_group": "Cmcm", "share_of_atoms": 0.143, "formation_energy_eV_per_atom": -0.624, "structure_is_from": "the Materials Project"}], "energy_above_that_mixture_meV_per_atom": 80}, "structure": {"cell": {"a": 5.597, "b": 3.942, "c": 7.933, "beta": 109.04}, "sites": [["Hf", "2e", 0.1851, 0.25, 0.4186], ["Hf", "2e", 0.7399, 0.25, 0.936], ["Pd", "2e", 0.1301, 0.25, 0.8066], ["Sb", "2e", 0.6141, 0.25, 0.2973]], "relaxed_in": "r²SCAN", "before_relaxation": {"source": "a calculated one from the Alexandria database", "space_group": "P2_1/m", "cell": {"a": 5.633, "b": 4.004, "c": 7.895, "beta": 110.17}, "sites": [["Hf", "2e", 0.1896, 0.25, 0.4163], ["Hf", "2e", 0.7426, 0.25, 0.9324], ["Pd", "2e", 0.1337, 0.25, 0.8078], ["Sb", "2e", 0.6181, 0.25, 0.2964]]}}, "notes_on_the_results": {"notes": ["DFT reaches this structure both by itself and after a learned potential has taken the relaxation's first steps. No distortion of lower symmetry was looked for, except any that an order of spins or orbitals brings, so the crystal may be unstable against one.", "No lower state came from starting with parallel or opposed spins."]}, "run_times": {"relaxation_and_ground_state": ["The learned potential PET-MAD, first guess at the structure, which DFT may not use (8 atoms): 13 s on 4 vCPUs (AMD EPYC).", "r²SCAN single point, 8 runs (8 atoms): from 19 s (60 k-points, spin-polarised) to 47 s (200 k-points, spin-polarised, light settings) on 4 vCPUs (Intel Xeon), summing to 4.6 min.", "r²SCAN single point, 5 runs: from 19 s to 40 s (both of those: 16 atoms, 100 k-points, spin-polarised, light settings) on 16 vCPUs (Intel Xeon), summing to 2.5 min.", "r²SCAN relaxation, 2 runs (8 atoms, 240 k-points): 13 s (5 steps) and 31 s (8 steps) on 16 vCPUs (Intel Xeon).", "r²SCAN relaxation (8 atoms, 96 k-points, 4 steps): 48 s on 4 vCPUs (Intel Xeon).", "r²SCAN single point with band energies (8 atoms, 270 k-points, bands at 391 k-points): 22 s on 16 vCPUs (Intel Xeon).", "r²SCAN single point with density of states (8 atoms, 120 k-points, 960-point k-mesh for the density of states): 20 s on 16 vCPUs (Intel Xeon).", "r²SCAN+SOC single point with density of states (8 atoms, 120 k-points, 960-point k-mesh for the density of states): 86 s on 16 vCPUs (Intel Xeon).", "Together these used 1.8 vCPU-hours."]}}